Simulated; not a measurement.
{"formula": "Pu3Br7F", "space_group": "Cm", "property": "electric field gradients and quadrupole couplings", "method": {"name": "r²SCAN+rVV10", "program": "dft", "known_error": "In our tests on 74 crystals, none a known magnet or with a U, 83 quadrupole couplings lay typically 10% from the measured ones, but small ones can be far off, and in four salts with nearly degenerate d orbitals Fe's Mössbauer splittings were mostly 1.6 to 3 times too large."}, "notes": ["The gradients are for atoms at rest. Vzz is the tensor's principal value of largest size. A coupling is the size of eQVzz/h, for the isotope's tabulated quadrupole moment Q (Stone, IAEA, INDC(NDS)-0833, 2021). A site's number counts its element's sites in the structure's order.", "Spin–orbit coupling is left out, which can move the gradients at and beside Pu. In our tests it moved some heavy elements' by next to nothing, and Bi's in Bi₂Se₃ by over half.", "The gradients are those of the magnetic state, whose order, uneven filling of the orbitals or slight distortion can give a site a gradient or an asymmetry that the structure's symmetry forbids. Where it makes a site's atoms differ, the largest is given. An NQR line leaves out the hyperfine field of that order, which would split it.", "The remaining notes are on the crystal's structure and ground state.", "A partly filled 5f shell has several states in r²SCAN, and a calculation can end in one that is up to 0.1 eV per atom above the lowest, with another gap and another ranking of the magnetic orders. In our tests, r²SCAN's volumes for metals with moments on plutonium ran from 6% too small to 10% too large.", "The ground state's moments on plutonium are the spins alone, without the orbital moments that spin–orbit coupling brings. The real moments on plutonium, and their order, may be quite different, and in many such metals they vanish.", "Without a U, r²SCAN+rVV10 can turn an insulating oxide or halide with moments into a metal.", "r²SCAN+rVV10 can give a metal moments that are too large, or that the real one lacks, and can choose the wrong order."], "caution": "Some of these results are doubtful; see the notes after them.", "structure": {"cell": {"a": 12.538, "b": 8.308, "c": 9.51, "beta": 130.42}, "sites": [["Pu", "2a", 0, 0, 0], ["Pu", "4b", 0.246, 0.2411, 0.4804], ["Br", "2a", 0.2072, 0, 0.6606], ["Br", "2a", 0.7017, 0, 0.6556], ["Br", "2a", 0.7853, 0, 0.3156], ["Br", "4b", 0.0375, 0.2424, 0.8164], ["Br", "4b", 0.4494, 0.2495, 0.1623], ["F", "2a", 0.22, 0, 0.3156]], "relaxed_in": "r²SCAN+rVV10", "starting_structure": "a calculated one from the Alexandria database"}, "values": {"sites": {"Pu1": {"Vzz_1e21_V_per_m2": null}, "Pu2": {"Vzz_1e21_V_per_m2": null}, "Br1": {"Vzz_1e21_V_per_m2": -10.7, "asymmetry": 0.07, "Vzz_axis": "at 89° to its shortest bond (to Pu)", "isotope": "79Br", "quadrupole_coupling_size_MHz": 79.6, "highest_NQR_line_MHz": 39.8}, "Br2": {"Vzz_1e21_V_per_m2": -1.26, "asymmetry": 0.7, "Vzz_axis": "at 90° to its shortest bond (to Pu)", "isotope": "79Br", "quadrupole_coupling_size_MHz": 9.38, "highest_NQR_line_MHz": 5.06}, "Br3": {"Vzz_1e21_V_per_m2": -11.1, "asymmetry": 0.45, "Vzz_axis": "at 89° to its shortest bond (to Pu)", "isotope": "79Br", "quadrupole_coupling_size_MHz": 82.8, "highest_NQR_line_MHz": 42.8}, "Br4": {"Vzz_1e21_V_per_m2": -10.2, "asymmetry": 0.34, "Vzz_axis": "at 87° to its shortest bond (to Pu)", "isotope": "79Br", "quadrupole_coupling_size_MHz": 76.2, "highest_NQR_line_MHz": 38.8}, "Br5": {"Vzz_1e21_V_per_m2": -9.48, "asymmetry": 0.29, "Vzz_axis": "at 89° to its shortest bond (to Pu)", "isotope": "79Br", "quadrupole_coupling_size_MHz": 70.7, "highest_NQR_line_MHz": 35.9}, "F": {"Vzz_1e21_V_per_m2": -2.98, "asymmetry": 0.01}}}, "ground_state": {"method": "r²SCAN+rVV10", "program": "dft", "energy_above_hull_meV_per_atom": 116, "magnetic_order": "antiferromagnetic", "kind_of_order_is_decided_in_this_method": false}, "notes_on_the_results": {"notes": ["In 10²¹ V/m², Vzz comes out as +6.98 (asymmetry 0.98) at Pu1 and +23.5 (asymmetry 0.19) at Pu2. That isn't given as a value, since the f shell may be partly filled, and this calculation can't be relied on for which of its orbitals are filled.", "At F, a coarser mesh of k-points may change the gradient by up to a quarter, or by 0.04 × 10²¹ V/m² where it is small.", "Where the asymmetry is near 1, Vzz's sign and axis say little.", "The remaining notes are on the crystal's structure and ground state.", "The magnetic order is undecided, since the lowest states are too close to rank with confidence.", "The ground state's Fermi level lies less than 0.1 eV above a gap of about 0.4 eV, with 2 electrons between them for every 22 atoms. Spin–orbit coupling, which is left out, splits the 5f bands of plutonium, and DFT can miss strong correlation in them, so the real states at the Fermi level may be quite different."]}, "run_times": {"this_property": ["r²SCAN+rVV10 single point with electric field gradients, with its SCF unconverged, 2 runs (22 atoms, spin-polarised): 15 min (120 k-points) and 27 min (288 k-points) on 16 vCPUs (Intel Xeon).", "r²SCAN+rVV10 single point with electric field gradients, 2 runs (22 atoms, spin-polarised): 18 min (120 k-points) and 52 min (288 k-points) on 16 vCPUs (Intel Xeon).", "r²SCAN+rVV10 single point, with its SCF unconverged (22 atoms, 128 k-points, spin-polarised): 15 min on 16 vCPUs (Intel Xeon).", "r²SCAN+rVV10 single point (22 atoms, 128 k-points, spin-polarised): 30 min on 32 vCPUs (Intel Xeon).", "Together these used 50 vCPU-hours."]}}